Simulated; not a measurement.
{"formula": "Ta3O6N", "space_group": "Cm", "property": "electronic permittivity and Born charges", "method": {"name": "HSE06 perturbation theory, with the ions held, on the structure from r²SCAN", "program": "dft", "known_error": "In our tests of HSE06 on 19 crystals without moments, the electronic permittivity was typically 2% from the measured one, and at worst 35% too low."}, "notes": ["The indices and the reflectance, at normal incidence, hold well below the gap and above the vibrations, and the polarisability is by Clausius and Mossotti's relation. A single permittivity is a mean over directions, and the single index and the reflectance follow from the mean electronic permittivity. The principal indices are listed lowest first, and the birefringence is their spread.", "Tensors have x along a and y in the plane of a and b, and a Born tensor is that of the atom at its site's listed position, with a row for each direction of the field. An element's sites are numbered in the structure's order.", "The values leave out spin–orbit coupling.", "The remaining notes are on the crystal's structure and ground state.", "The gap in r²SCAN is typically 20 to 30% too narrow, by our tests."], "caution": "Some of these results are doubtful; see the notes after them.", "structure": {"cell": {"a": 20.724, "b": 3.855, "c": 11.924, "beta": 120}, "sites": [["Ta", "2a", 0, 0, 0], ["Ta", "2a", 0.0238, 0, 0.7457], ["Ta", "2a", 0.1027, 0, 0.3717], ["Ta", "2a", 0.2098, 0, 0.7411], ["Ta", "2a", 0.6284, 0, 0.0036], ["Ta", "2a", 0.7354, 0, 0.3705], ["Ta", "2a", 0.8113, 0, 0.0002], ["Ta", "2a", 0.8391, 0, 0.7391], ["Ta", "2a", 0.9199, 0, 0.373], ["O", "2a", 0.0184, 0, 0.3846], ["O", "2a", 0.0474, 0, 0.1844], ["O", "2a", 0.1269, 0, 0.7587], ["O", "2a", 0.1661, 0, 0.5629], ["O", "2a", 0.2104, 0, 0.37], ["O", "2a", 0.2946, 0, 0.9596], ["O", "2a", 0.3216, 0, 0.7477], ["O", "2a", 0.4187, 0, 0.3721], ["O", "2a", 0.5175, 0, 0.0019], ["O", "2a", 0.5477, 0, 0.7915], ["O", "2a", 0.6287, 0, 0.3742], ["O", "2a", 0.6715, 0, 0.1816], ["O", "2a", 0.7153, 0, 0.9959], ["O", "2a", 0.7904, 0, 0.559], ["O", "2a", 0.8199, 0, 0.3586], ["O", "2a", 0.8718, 0, 0.1776], ["O", "2a", 0.8957, 0, 0.9591], ["O", "2a", 0.9689, 0, 0.5671], ["N", "2a", 0.0923, 0, 0.969], ["N", "2a", 0.7481, 0, 0.7832], ["N", "2a", 0.9438, 0, 0.7915]], "relaxed_in": "r²SCAN", "starting_structure": "a calculated one from the Materials Project"}, "values": {"electronic_permittivity": 4.79, "refractive_index": 2.19, "principal_refractive_indices": [2.184, 2.187, 2.197], "birefringence": 0.013, "reflectance_below_the_gap": 0.139, "electronic_polarisability_Å3_per_formula_unit": 18.3, "electronic_permittivity_tensor": [[4.82, 0, -0.01], [0, 4.77, 0], [-0.01, 0, 4.79]], "born_charges_e": [{"site": "Ta1", "mean": 7.11, "tensor": [[6.33, 0, 0.37], [0, 7.39, 0], [0.23, 0, 7.62]]}, {"site": "Ta2", "mean": 7.18, "tensor": [[8.34, 0, -0.92], [0, 6.42, 0], [-0.88, 0, 6.77]]}, {"site": "Ta3", "mean": 7.49, "tensor": [[6.8, 0, -0.39], [0, 6.51, 0], [0.26, 0, 9.17]]}, {"site": "Ta4", "mean": 6.32, "tensor": [[6.48, 0, -0.16], [0, 6.43, 0], [-0.43, 0, 6.04]]}, {"site": "Ta5", "mean": 6.47, "tensor": [[6.32, 0, 0.44], [0, 6.86, 0], [-0.23, 0, 6.24]]}, {"site": "Ta6", "mean": 7.37, "tensor": [[6.5, 0, 0.19], [0, 6.57, 0], [0.42, 0, 9.05]]}, {"site": "Ta7", "mean": 7.43, "tensor": [[8.08, 0, -0.74], [0, 7.1, 0], [-0.24, 0, 7.12]]}, {"site": "Ta8", "mean": 6.65, "tensor": [[6.9, 0, 0.91], [0, 6.77, 0], [0.89, 0, 6.29]]}, {"site": "Ta9", "mean": 9.02, "tensor": [[8.55, 0, 0.15], [0, 9.71, 0], [-0.62, 0, 8.81]]}, {"site": "O1", "mean": -2.99, "tensor": [[-6.56, 0, 0.1], [0, -1.01, 0], [0.21, 0, -1.4]]}, {"site": "O2", "mean": -3.2, "tensor": [[-1.09, 0, 0.59], [0, -1.29, 0], [0.13, 0, -7.21]]}, {"site": "O3", "mean": -2.93, "tensor": [[-6.62, 0, 0.21], [0, -1.12, 0], [0.74, 0, -1.05]]}, {"site": "O4", "mean": -2.96, "tensor": [[-1.1, 0, -0.11], [0, -1.11, 0], [0.02, 0, -6.67]]}, {"site": "O5", "mean": -2.9, "tensor": [[-2.27, 0, -0.04], [0, -4.95, 0], [-0.06, 0, -1.49]]}, {"site": "O6", "mean": -3.02, "tensor": [[-1.41, 0, 0.09], [0, -5.57, 0], [-0.14, 0, -2.07]]}, {"site": "O7", "mean": -3.03, "tensor": [[-2.46, 0, 0.04], [0, -5.52, 0], [0, 0, -1.11]]}, {"site": "O8", "mean": -3.47, "tensor": [[-1.42, 0, -0.03], [0, -7.48, 0], [0.09, 0, -1.51]]}, {"site": "O9", "mean": -3.06, "tensor": [[-2.04, 0, -0.05], [0, -5.84, 0], [-0.1, 0, -1.3]]}, {"site": "O10", "mean": -2.98, "tensor": [[-1.58, 0, -0.3], [0, -5.16, 0], [-0.21, 0, -2.19]]}, {"site": "O11", "mean": -2.91, "tensor": [[-2.31, 0, 0], [0, -4.91, 0], [-0.07, 0, -1.5]]}, {"site": "O12", "mean": -2.96, "tensor": [[-1.05, 0, -0.37], [0, -1.16, 0], [-0.03, 0, -6.66]]}, {"site": "O13", "mean": -2.92, "tensor": [[-6.68, 0, 0.1], [0, -1.08, 0], [0.55, 0, -1.01]]}, {"site": "O14", "mean": -2.99, "tensor": [[-0.93, 0, -0.19], [0, -1.19, 0], [-0.03, 0, -6.86]]}, {"site": "O15", "mean": -2.82, "tensor": [[-6.06, 0, -0.01], [0, -1.03, 0], [0, 0, -1.38]]}, {"site": "O16", "mean": -3.0, "tensor": [[-1.31, 0, -0.08], [0, -1.12, 0], [-0.1, 0, -6.56]]}, {"site": "O17", "mean": -3.01, "tensor": [[-5.58, 0, -0.07], [0, -1.15, 0], [-0.16, 0, -2.31]]}, {"site": "O18", "mean": -3.03, "tensor": [[-1.25, 0, 0.52], [0, -1.08, 0], [0.2, 0, -6.76]]}, {"site": "N1", "mean": -3.61, "tensor": [[-3.01, 0, -0.12], [0, -5.49, 0], [-0.03, 0, -2.32]]}, {"site": "N2", "mean": -3.63, "tensor": [[-3.12, 0, 0.24], [0, -5.21, 0], [0.04, 0, -2.56]]}, {"site": "N3", "mean": -3.64, "tensor": [[-6.46, 0, -0.37], [0, -1.28, 0], [-0.44, 0, -3.2]]}]}, "ground_state": {"method": "r²SCAN", "program": "dft", "energy_above_hull_meV_per_atom": 9, "magnetic_order": "none"}, "notes_on_the_results": {"notes": ["The structure's stability wasn't tested in HSE06. In r²SCAN a vibration at Γ is imaginary, at 35i cm⁻¹."]}, "run_times": {"this_property": ["HSE06 single point (30 atoms, 15 k-points): 39 s on 16 vCPUs (AMD EPYC).", "HSE06 DFPT permittivity and Born charges with their ground state (30 atoms, 15 k-points, further k-points of its own for the field's response): 95 s on 32 vCPUs (AMD EPYC).", "Together these used 61 vCPU-minutes."]}}